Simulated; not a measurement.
{"formula": "EuRu2Si2", "space_group": "I4/mmm", "property": "magnetic moments under pressure", "method": {"name": "r²SCAN, from cells of slightly less and more volume with the shape and atoms relaxed, at 0 K", "program": "dft", "known_error": "In our tests of r²SCAN on three strongly magnetic metals, the net moment's fall with pressure was within 12% of the measured one in two of them, but three times too small in YFe₂, and in 29 crystals whose d ln m/d ln V was 1 or more, another meta-GGA found no magnetic order in half, and typically differed by a factor of two in the rest."}, "notes": ["The remaining notes are on the crystal's structure and ground state.", "r²SCAN puts Eu's filled 4f levels too high, which narrows the gap of a compound of divalent Eu or closes it, and its volume can be 5% too small. It also binds trivalent Eu too weakly, by about 0.6 eV for each Eu atom beyond its usual error, in our test against measurement.", "r²SCAN can choose the wrong magnetic order in a metal."], "values": {"log_moment_slope_with_log_volume": -0.04, "hydrostatic_bulk_modulus_GPa": 107}, "structure": {"cell": {"a": 4.206, "c": 9.829}, "sites": [["Eu", "2a", 0, 0, 0], ["Ru", "4d", 0, 0.5, 0.25], ["Si", "4e", 0, 0, 0.3604]], "relaxed_in": "r²SCAN", "starting_structure": "a calculated one from the Materials Project"}, "ground_state": {"method": "r²SCAN", "program": "dft", "energy_above_hull_meV_per_atom": 0, "magnetic_order": "ferromagnetic"}, "notes_on_the_results": {"notes": ["With 2% less and more volume (steps of 0.02 in ln V), and the shape and atoms relaxed, in the same magnetic order, the pressure changes by +2.32 and −1.97 GPa, which is a bulk modulus of 107 GPa. Each 1% of volume changes a by 0.21% and c by 0.58%.", "The integral of the spin density's size, which is 1.44 μB per atom, changes by +0.09% when squeezed and by −0.08% when stretched, so d ln m/d ln V is −0.04. The net moment changes by +0.008 and −0.008 μB per formula unit."]}, "run_times": {"this_property": ["r²SCAN relaxation in a fixed cell, 7 runs (5 atoms, 1,125 k-points, spin-polarised): from 9 s (2 steps) to 18 s (3 steps) on 16 vCPUs (AMD EPYC), summing to 95 s."]}}